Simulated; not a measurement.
{"formula": "Ca8Zn3CoSi8O28", "space_group": "P-4", "property": "band gap and magnetic moments under pressure", "method": {"name": "r²SCAN+U (U = 2.3 eV on Co), from cells of slightly less and more volume with the shape and atoms relaxed, at 0 K", "program": "dft", "known_error": "In our tests of r²SCAN on nine mostly stiff crystals without moments, the gap's dE/d ln V was on average 1.0 eV from the measured one and its dE/dP 7 meV per GPa, though a soft crystal's error per GPa can be many times that, and those tests say nothing of a magnet's slopes."}, "notes": ["The remaining notes are on the crystal's structure and ground state.", "In our tests on oxides, the gap in r²SCAN with a U missed measured ones by 0.5 eV on average, and was about as often too wide as too narrow.", "r²SCAN+U can choose the wrong magnetic order, or give one to a crystal that really has none."], "caution": "Some of these results are doubtful; see the notes after them.", "values": {"gap_slope_with_pressure_meV_per_GPa": 4.0, "gap_slope_with_log_volume_eV": -0.4, "least_direct_gap_slope_with_log_volume_eV": null, "log_moment_slope_with_log_volume": 0.0, "hydrostatic_bulk_modulus_GPa": 99.0}, "structure": {"cell": {"a": 11.052, "c": 4.994}, "sites": [["Ca", "4h", 0.0815, 0.2501, 0.4963], ["Ca", "4h", 0.2497, 0.5818, 0.5017], ["Zn", "1a", 0, 0, 0], ["Zn", "2g", 0, 0.5, -0.0006], ["Co", "1c", 0.5, 0.5, 0], ["Si", "4h", 0.1089, 0.7501, 0.0656], ["Si", "4h", 0.2494, 0.3908, 0.9316], ["O", "4h", 0.0519, 0.6336, 0.2196], ["O", "4h", 0.0506, 0.8659, 0.2197], ["O", "4h", 0.1085, 0.75, 0.7457], ["O", "4h", 0.1331, 0.4483, 0.7777], ["O", "4h", 0.2489, 0.2496, 0.8163], ["O", "4h", 0.2501, 0.3924, 0.2514], ["O", "4h", 0.3655, 0.4476, 0.7761]], "relaxed_in": "r²SCAN+U (U = 2.3 eV on Co)", "starting_structure": "a calculated one from the Materials Project"}, "ground_state": {"method": "r²SCAN+U", "program": "dft", "energy_above_hull_meV_per_atom": 9, "band_gap_eV": 3.65, "magnetic_order": "ferromagnetic", "kind_of_order_is_decided_in_this_method": false}, "notes_on_the_results": {"notes": ["With 2% less and more volume (steps of 0.02 in ln V), and the shape and atoms relaxed, in the same magnetic order, the pressure changes by +2.07 and −1.89 GPa, which is a bulk modulus of 99.0 GPa. Each 1% of volume changes a by 0.31% and c by 0.39%.", "The r²SCAN+U gap changes by +8 meV when squeezed and by −8 meV when stretched, so dE/d ln V is −0.40 eV and dE/dP is 4.0 meV per GPa.", "The least direct gap is given no slope, since the cell folds the bands of a smaller one.", "The integral of the spin density's size, which is 0.06 μB per atom, changes by −0.01% when squeezed and by +0.01% when stretched, so d ln m/d ln V is 0.00. The net moment doesn't change.", "A slope of under 1 eV in the volume is within the method's error, so even its sign is unsure.", "The remaining notes are on the crystal's structure and ground state.", "The magnetic order is undecided, since the lowest states are too close to rank with confidence."]}, "run_times": {"this_property": ["r²SCAN+U relaxation in a fixed cell, 5 runs (48 atoms, 72 k-points, spin-polarised): from 87 s (2 steps) to 3.8 min (7 steps) on 16 vCPUs, summing to 14 min.", "r²SCAN+U single point with band energies, 3 runs (48 atoms, 72 k-points, bands at 13 k-points, spin-polarised): 64 to 78 s each on 16 vCPUs, summing to 3.4 min.", "Together these used 4.7 vCPU-hours."]}}